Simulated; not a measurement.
{"formula": "Na2PuF8", "space_group": "I4/mmm", "property": "effective masses", "method": {"name": "r²SCAN without spin–orbit coupling or phonons, as the bare bands' conductivity masses, averaged over each edge's carriers at 300 K", "program": "The DFT code and BoltzTraP2 26.3.1"}, "notes": ["A carrier's mass is the harmonic mean over directions.", "The distance to the next band is the least at one k-point, among the states within 0.1 eV of the edge.", "The masses are averaged over magnetic domains.", "A density-of-states mass is that of one band with both spins which would hold as many carriers.", "The moments are held in their order, which a real crystal may have lost at 300 K. Another order, even of nearly the same energy, can halve or double a heavy mass.", "Values are capped at 50 mₑ. A heavier mass is only rough, and the interpolation's noise can make it far too light.", "In reality an actinide's 5f bands are much changed by spin–orbit coupling and by correlation, which are left out, so the figures for any edge that is made of them are only a rough guide.", "Coordinates of k are in the reciprocal axes of the conventional cell.", "The remaining notes are on the crystal's structure and ground state.", "A partly filled 5f shell has several states in r²SCAN, and a calculation can end in one that is up to 0.1 eV per atom above the lowest, with another gap and another ranking of the magnetic orders.", "r²SCAN puts the filled 5f levels of plutonium too high and the empty ones too low, so the real gap may be much wider than r²SCAN's, as it was by 1.5 to 2 eV in our tests of three dioxides.", "With spin–orbit coupling a gap in r²SCAN is usually too narrow, so it needn't be nearer the real one than the gap without.", "r²SCAN can choose the wrong magnetic order, or give one to a crystal that really has none."], "caution": "Some of these results are doubtful; see the notes after them.", "values": {"electron_mass_mₑ": 33, "electron_masses_by_direction_mₑ": {"in the ab plane": 24, "along c": "over 50"}, "electron_density_of_states_mass_mₑ": 15, "effective_density_of_conduction_states_at_300_K_per_cm3": 1.4e+21, "conduction_bottom_at": "zone-boundary point k = (0.5, 0, 0.5)", "distance_to_the_next_conduction_band_of_its_spin_eV": 0.28, "distance_to_the_conduction_bottom_of_the_other_spin_eV": 1.47, "hole_mass_mₑ": 25, "hole_masses_by_direction_mₑ": {"in the ab plane": 22, "along c": 32}, "hole_density_of_states_mass_mₑ": 17, "effective_density_of_valence_states_at_300_K_per_cm3": 1.8e+21, "valence_top_at": "near k = (0.28, 0, 0)", "distance_to_the_next_valence_band_of_its_spin_eV": 0.0, "distance_to_the_valence_top_of_the_other_spin_eV": 0.42}, "structure": {"cell": {"a": 5.493, "c": 10.407}, "sites": [["Na", "4d", 0, 0.5, 0.25], ["Pu", "2a", 0, 0, 0], ["F", "16m", 0.2203, 0.2203, 0.1188]], "relaxed_in": "r²SCAN", "starting_structure": "a calculated one, made by putting other elements into a structure from the Materials Project or the Crystallography Open Database and relaxing it with the learned potential PET-OMat"}, "ground_state": {"method": "r²SCAN", "program": "dft", "energy_above_hull_meV_per_atom": 47, "magnetic_order": "ferromagnetic", "kind_of_order_is_decided_in_this_method": false}, "notes_on_the_results": {"notes": ["Electrons, whose edge lies at the zone-boundary point k = (0.5, 0, 0.5): 23.8 mₑ in the ab plane and 150 along c, with a harmonic mean of 33.2. Their density-of-states mass, that of one band with both spins which would hold as many carriers as all their valleys do, is 14.5 mₑ. At the edge's own wavevector, the next band of its spin lies 0.50 eV higher. Among the states within 0.1 eV of the edge, that vertical distance falls to about 0.28 eV. The other spin's edge lies about 1.47 eV higher.", "The valence band comes within 0.02 eV of its top at the zone-boundary point k = (0.5, 0, 0.5) too.", "HSE06 puts the valence top at Γ, so the holes' masses may differ from these.", "The gap of these bands, 0.76 eV, is well under HSE06's, 2.65, so their edges may be other states than the real ones, or have other shapes.", "The remaining notes are on the crystal's structure and ground state.", "The ground state's moments on plutonium are the spins alone, without the orbital moments that spin–orbit coupling brings. The real moments on plutonium, and their order, may be quite different, or they may vanish.", "The magnetic order is undecided, since the lowest states are too close to rank with confidence."], "on_the_method": {"known_error": "We have no test on magnets or on bands as narrow as its electrons' and holes', whose masses depend strongly on the functional, and whose real carriers often hop as small polarons."}}, "run_times": {"this_property": ["r²SCAN single point with band energies, 4 runs (11 atoms, 245 k-points, spin-polarised): from 12 s (bands at 103 k-points) to 34 s (bands at 320 k-points) on 16 vCPUs, summing to 90 s.", "BoltzTraP2, band interpolation and Boltzmann transport (11 atoms, 7 bands, 132 irreducible k-points): 7 s on 4 vCPUs (AMD EPYC).", "Together these used 24 vCPU-minutes."]}}